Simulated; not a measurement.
{"formula": "CaVSbO6", "space_group": "P-31c", "property": "spin–orbit splittings at the band edges", "method": {"name": "r²SCAN with spin–orbit coupling", "program": "dft", "known_error": "In our tests on 11 semiconductors with no atom heavier than tellurium, r²SCAN's split-off energies were typically 5% under the measured ones (in Carrier and Wei, arXiv:cond-mat/0403409), while its gaps are usually too narrow, and its spin splittings have had only one test against measurement (Sakano et al., arXiv:1205.3005)."}, "notes": ["The bands, and so the gap, were made self-consistent with spin–orbit coupling, with no atom moved.", "The crystal has an inversion, which with time reversal keeps every level twofold, so no band's spins are split.", "Coordinates of k are in the reciprocal axes of the conventional cell.", "The remaining notes are on the crystal's structure and ground state.", "In our tests on thirteen oxides of pentavalent V, the gap in r²SCAN was from 13% narrower than the measured one to 30% wider, and more often wider."], "values": {"r²SCAN_gap_without_the_coupling_eV": 2.06, "r²SCAN_gap_with_the_coupling_eV": 2.06, "valence_top_at": "near k = (0.33, 0, 0)", "conduction_bottom_at": "Γ", "valence_spin_splitting_meV": 0, "valence_spin_splitting_coefficient_α_eV_Å": 0, "conduction_spin_splitting_meV": 0, "conduction_spin_splitting_coefficient_α_eV_Å": 0}, "structure": {"cell": {"a": 5.121, "c": 9.995}, "sites": [["Ca", "2b", 0, 0, 0], ["V", "2c", "1/3", "2/3", 0.25], ["Sb", "2d", "2/3", "1/3", 0.25], ["O", "12i", 0.0143, 0.3825, 0.1435]], "relaxed_in": "r²SCAN", "starting_structure": "a calculated one from the Alexandria database"}, "ground_state": {"method": "r²SCAN", "program": "dft", "energy_above_hull_meV_per_atom": 87, "magnetic_order": "none"}, "notes_on_the_results": {"notes": ["Without the coupling, neither edge is a threefold level that lies clear of the other bands, so no split-off energy is given."]}, "run_times": {"this_property": ["r²SCAN+SOC single point with band energies (18 atoms, 48 k-points, with a search for the band edges over many further k-points): 16 s on 16 vCPUs (AMD EPYC)."]}}